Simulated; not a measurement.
{"formula": "FeCo3", "space_group": "C2/m", "property": "magnetic moments under pressure", "method": {"name": "r²SCAN, from cells of slightly less and more volume with the shape and atoms relaxed, at 0 K", "program": "dft", "known_error": "In our tests of r²SCAN on three strongly magnetic metals, the net moment's fall with pressure was within 12% of the measured one in two of them, but three times too small in YFe₂, and in 29 crystals whose d ln m/d ln V was 1 or more, another meta-GGA found no magnetic order in half, and typically differed by a factor of two in the rest."}, "notes": ["The remaining notes are on the crystal's structure and ground state.", "r²SCAN puts the magnetic metals Cr, Fe and Co too low in energy beside many of their compounds, so one that has been made can seem unstable, most of all where that element is among its competing phases.", "r²SCAN can give a metal moments that are too large, or that the real one lacks, and can choose the wrong order."], "structure": {"cell": {"a": 8.929, "b": 2.809, "c": 7.985, "beta": 116.74}, "sites": [["Fe", "4i", 0.1249, 0, 0.1873], ["Co", "4i", 0.1256, 0, 0.6873], ["Co", "4i", 0.3741, 0, 0.5625], ["Co", "4i", 0.3762, 0, 0.0635]], "relaxed_in": "r²SCAN", "starting_structure": "a calculated one from the Alexandria database"}, "values": {"log_moment_slope_with_log_volume": 0.41, "hydrostatic_bulk_modulus_GPa": 201}, "ground_state": {"method": "r²SCAN", "program": "dft", "energy_above_hull_meV_per_atom": 10, "magnetic_order": "ferromagnetic"}, "notes_on_the_results": {"notes": ["With 2% less and more volume (steps of 0.02 in ln V), and the shape and atoms relaxed, in the same magnetic order, the pressure changes by +4.21 and −3.83 GPa, which is a bulk modulus of 201 GPa. Each 1% of volume changes a by 0.34%, b by 0.33% and c by 0.33%, and the angles too.", "The integral of the spin density's size, which is 2.41 μB per atom, changes by −0.84% when squeezed and by +0.82% when stretched, so d ln m/d ln V is 0.41. The net moment changes by −0.059 and +0.058 μB per formula unit."]}, "run_times": {"this_property": ["r²SCAN relaxation in a fixed cell, 7 runs (8 atoms, 1,080 k-points, spin-polarised): from 20 s (2 steps) to 46 s (3 steps) on 16 vCPUs (AMD EPYC), summing to 4.3 min."]}}